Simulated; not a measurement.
{"formula": "CrRh5Pt2", "space_group": "I4/mmm", "property": "magnetocrystalline anisotropy and orbital moments", "method": {"name": "r²SCAN with spin–orbit coupling, in the projected form, by second variation, summed by tetrahedra", "program": "dft", "known_error": "On 20 ferromagnetic metals in our tests, given their measured structures and orders, it had the measured easy direction for 16 and the anisotropy constant within a factor of two for 10, but another order can reverse its sign. r²SCAN has no unique form for spins that can tilt. On 60 random magnets with small cells, in the DFT code but with smearing, older PAW data and coarser k-meshes, the spin–orbit part in its multicollinear form, which we trust less, differed from the projected form's by a median of 21%, and had the other sign for 6. In the projected form, second variation came within 10% of self-consistent runs for 56 of the 58 of those that had both."}, "notes": ["With so heavy an element, second variation can be a third off a self-consistent result.", "The anisotropy is for 0 K, and includes the dipolar energy. We haven't tested the orbital moments against measurements.", "An element's sites are numbered as they come in the structure.", "The remaining notes are on the crystal's structure and ground state.", "r²SCAN puts the magnetic metals Cr, Fe and Co too low in energy beside many of their compounds, so one that has been made can seem unstable, most of all where that element is among its competing phases.", "r²SCAN can give a metal moments that are too large, or that the real one lacks, and can choose the wrong order."], "structure": {"cell": {"a": 3.812, "c": 15.423}, "sites": [["Cr", "2a", 0, 0, 0], ["Rh", "2b", 0, 0, 0.5], ["Rh", "8g", 0, 0.5, 0.1196], ["Pt", "4e", 0, 0, 0.2516]], "relaxed_in": "r²SCAN", "starting_structure": "a calculated one from the Alexandria database"}, "values": {"anisotropy_constant_MJ_per_m3": 1.96, "anisotropy_energy_meV_per_magnetic_atom": 1.4, "easy_axis": "c", "direction_is_clear_of_the_k_point_error": true, "spin_magnetisation_T": 0.05, "orbital_moments_μB": {"spins along c": {"Cr": 0.019, "Rh1": 0.03, "Rh2": 0.037, "Pt": 0.041}, "spins along a": {"Cr": 0.011, "Rh1": 0.027, "Rh2": 0.03, "Pt": 0.061}}}, "ground_state": {"method": "r²SCAN", "program": "dft", "energy_above_hull_meV_per_atom": 35, "magnetic_order": "ferrimagnetic"}, "notes_on_the_results": {"notes": ["Spin–orbit coupling is added to the collinear state by second variation. In r²SCAN the spin moments within atomic spheres are Cr 2.54, Rh1 −0.29, Rh2 −0.37, Pt −0.23 μB. The magnetic atoms are taken to be those of Cr.", "The easy axis is c. Spins at right angles to it, along a, cost 1.37 meV per magnetic atom more, so K = 1.96 MJ/m³, to within about 0.15 from the k-points and how they are summed.", "In meV per magnetic atom, the energy along a less that along c is made of +1.40 from spin–orbit coupling in second variation with smearing, +0.00 from removing the smearing and −0.03 from the dipolar fields between the atoms (without a sample's shape). Half the change in each element's spin–orbit energy is Cr −0.04, Rh −0.21, Pt +1.53. That splits what two elements cause together equally between them, and would add up to the first part if second order were exact.", "Orbital moments are means over a site's atoms, projected on orthogonalised (Löwdin) atomic orbitals, in second variation, and positive where parallel to the atom's spin.", "The anisotropy field 2|K|/M would be 97.1 T and the hardness 30.96, but no field, magnetic hardness or energy product is given as a value where μ₀M is under 0.2 T.", "The dipolar part is summed over the spin density of the run without spin–orbit coupling. It leaves out each atom's field on itself, taking an atom to be all the points that lie nearest to it.", "In its projected form, r²SCAN sees the spin density only along the direction that is being tested, so a tilt of the spins away from that direction has no exchange field.", "The finest k-mesh has 13,824 points. The directions' energies are summed on it by tetrahedra, which have no smearing but converge more slowly with the k-mesh. The density, the spin and orbital moments and the elements' shares have a Gaussian smearing of 0.1 eV. The PAW data and the cutoff, of 627 eV, are the defaults of the DFT code."]}, "run_times": {"this_property": ["r²SCAN single point (8 atoms, 512 k-points, spin-polarised): 34 s on 4 vCPUs (Intel Xeon).", "NumPy and SciPy, dipolar sum over the spin density: 4 s on 4 vCPUs (Intel Xeon).", "r²SCAN single point with force-theorem magnetic anisotropy, continued from the converged state, 3 runs (8 atoms, 512 k-points, spin-polarised): from 82 s to 10 min (13,824-point k-mesh for the non-self-consistent bands) on 4 vCPUs (Intel Xeon), summing to 16 min.", "Together these used 65 vCPU-minutes."]}}